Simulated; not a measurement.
{"formula": "SrGaIrO5", "space_group": "C2/c", "property": "band gap and magnetic moments under pressure", "method": {"name": "r²SCAN, from cells of slightly less and more volume with the shape and atoms relaxed, at 0 K", "program": "The DFT code (and the DFT code for the ground state's spin–orbit coupling)", "known_error": "In our tests of r²SCAN on nine mostly stiff crystals without moments, the gap's dE/d ln V was on average 1.0 eV from the measured one and its dE/dP 7 meV per GPa, though a soft crystal's error per GPa can be many times that, and those tests say nothing of a magnet's slopes."}, "notes": ["The slopes leave out spin–orbit coupling, which can change them.", "The remaining notes are on the crystal's structure and ground state.", "The magnetic orders were compared without spin–orbit coupling, which is strong on Ir, and can change which is lowest.", "r²SCAN can choose the wrong magnetic order, or give one to a crystal that really has none."], "caution": "Some of these results are doubtful; see the notes after them.", "values": {"gap_slope_with_pressure_meV_per_GPa": -3.7, "gap_slope_with_log_volume_eV": 0.4, "least_direct_gap_slope_with_log_volume_eV": 0.45, "log_moment_slope_with_log_volume": 0.82, "hydrostatic_bulk_modulus_GPa": 109}, "structure": {"cell": {"a": 6.779, "b": 9.277, "c": 7.281, "beta": 114.58}, "sites": [["Sr", "4e", 0, 0.3346, 0.25], ["Ga", "4e", 0, 0.6942, 0.25], ["Ir", "4a", 0, 0, 0], ["O", "4e", 0, 0.0705, 0.25], ["O", "8f", 0.0989, 0.2014, 0.5936], ["O", "8f", 0.2012, 0.4377, 0.9216]], "relaxed_in": "r²SCAN", "starting_structure": "a calculated one from the Alexandria database"}, "ground_state": {"method": "r²SCAN", "program": "The DFT code, and the DFT code for spin–orbit coupling, in r²SCAN's locally collinear form", "energy_above_hull_meV_per_atom": 27, "band_gap_eV": 0.3, "band_gap_with_spin_orbit_eV": 0.3, "magnetic_order": "antiferromagnetic"}, "notes_on_the_results": {"notes": ["With 1% less and more volume (steps of 0.01 in ln V), and the shape and atoms relaxed, in the same magnetic order, the pressure changes by +1.11 and −1.07 GPa, which is a bulk modulus of 109 GPa. Each 1% of volume changes a by 0.59%, b by 0.20% and c by 0.43%, and the angles too.", "The r²SCAN gap changes by −4 meV when squeezed and by +4 meV when stretched, so dE/d ln V is 0.40 eV and dE/dP is −3.7 meV per GPa.", "The least direct gap changes by −4 meV when squeezed and by +5 meV when stretched, so its dE/d ln V is 0.45 eV and its dE/dP is −4.1 meV per GPa.", "The integral of the spin density's size, which is 0.20 μB per atom, changes by −0.82% when squeezed and by +0.82% when stretched, so d ln m/d ln V is 0.82.", "In this method a strain lowers the structure's energy, so it is mechanically unstable, and these results are for it with its symmetry kept.", "A slope of under 1 eV in the volume is within the method's error, so even its sign is unsure.", "The remaining notes are on the crystal's structure and ground state.", "Against the structure on which the magnetic orders were first compared, the lowest one's relaxation shifts atoms by up to 0.10 Å.", "Without a U, the gap in r²SCAN of a compound with moments on an open d shell can be several times too narrow.", "By the formula's charges, its Ir has four 5d electrons, and in an octahedron spin–orbit coupling usually leaves such an ion with no moment (J = 0). So the real crystal may well have no moments on Ir, and no order of them. In our tests K₂OsBr₆ and Ba₂YIrO₆ kept their moments even with the coupling, though both are really non-magnetic (Warzanowski et al., doi:10.1103/PhysRevB.108.125120, 2023; and Hammerath et al., arXiv:1707.06027, 2017).", "The two runs' gaps are 0.30 eV with the coupling and 0.31 eV without it. The gap with the coupling is given as it stands, so its difference from the ground state's own gap includes the change of PAW data. The spins' common axis was held where it started, and another may be lower in energy.", "With spin–orbit coupling, Ir's spin density can point many ways within each atom, and r²SCAN has no unique form for that. The run with it takes the locally collinear form, which follows the spin's direction at each point. The gap and Ir's spin can depend strongly on that choice, and on the code. The projected form, which is the DFT code's default and takes only the spin along one axis, tends to give narrower gaps, and the multicollinear form wider ones. None is known to be the most accurate."]}, "run_times": {"this_property": ["r²SCAN relaxation in a fixed cell, 7 runs (32 atoms, 96 k-points, spin-polarised): from 49 s (2 steps) to 1.8 min (6 steps) on 16 vCPUs (AMD EPYC), summing to 9.2 min.", "r²SCAN single point with band energies, 3 runs (32 atoms, 96 k-points, bands at 127 k-points, spin-polarised): 62 to 88 s each on 16 vCPUs (AMD EPYC), summing to 3.8 min.", "Together these used 3.4 vCPU-hours."]}}